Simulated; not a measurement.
{"formula": "Bi10O12(SeO4)3", "space_group": "C2", "property": "point defect", "of": {"defect": "Co on Bi's site", "site": ["Bi", "4c", 0.2412, 0.4961, 0.8152]}, "method": {"name": "r²SCAN supercell at one k-point, searched from several starting structures in PBEsol, corrected for its size, and set against HSE06's band edges", "program": "VASP 6.6.1, with our DFT code for the band edges and the permittivity, and pydefect 0.10.1 for the correction", "known_error": "Twenty-nine levels of Ti to Cu, nearly all in tetrahedral semiconductors, were 0.2 eV from measured ones on average, but both in gaps of over 3.5 eV were 0.8 too high; formation energies were 0.5 eV off for Schottky and Frenkel pairs, nearly all in halides, and a like calculation of neutral oxygen vacancies was 0.8 eV off."}, "notes": ["The band edges are HSE06's, by our DFT code, 3.9 eV apart. Aligned by the mean electrostatic potential, HSE06's valence-band top lies 0.51 eV below r²SCAN's, and its conduction-band bottom 0.29 eV above r²SCAN's, whose gap is 3.10 eV with the supercell's settings. These values leave out spin–orbit coupling, which narrows the ground state's gap by 0.28 eV. Unless it is said below, a deep level stays put while those edges move, so its depth changes by that edge's shift.", "An electron that might trap itself beside it wasn't sought. Only the nearest neighbours are listed, so longer bonds may be left out.", "The remaining notes are on the crystal's structure and ground state.", "With spin–orbit coupling a gap in r²SCAN is usually too narrow, so it needn't be nearer the real one than the gap without."], "caution": "Some of these results are doubtful; see the notes after them.", "values": {"stable_charges": null, "transition_levels": null, "formation_energy_with_fermi_level_at_valence_band_top_eV": null, "formation_energy_with_fermi_level_in_mid_gap_eV": null}, "structure": {"cell": {"a": 23.791, "b": 5.706, "c": 8.502, "beta": 97}, "sites": [["Bi", "4c", 0.0347, 0, 0.3156], ["Bi", "4c", 0.077, 0.4985, 0.5877], ["Bi", "4c", 0.1463, 0.4959, 0.2398], ["Bi", "4c", 0.1933, 0.9236, 0.5443], ["Bi", "4c", 0.2412, 0.4961, 0.8152], ["Se", "2a", 0, 0.4875, 0], ["Se", "4c", 0.1304, 0.9728, 0.9177], ["O", "2b", 0, 0.2064, 0.5], ["O", "2b", 0, 0.7231, 0.5], ["O", "4c", 0.0201, 0.3278, 0.8553], ["O", "4c", 0.0526, 0.6543, 0.079], ["O", "4c", 0.0798, 0.9031, 0.7759], ["O", "4c", 0.1007, 0.274, 0.3942], ["O", "4c", 0.1077, 0.7578, 0.4154], ["O", "4c", 0.1127, 0.0972, 0.0794], ["O", "4c", 0.1686, 0.7366, 0.9735], ["O", "4c", 0.1739, 0.1518, 0.8371], ["O", "4c", 0.1771, 0.5726, 0.6336], ["O", "4c", 0.2207, 0.7593, 0.3395], ["O", "4c", 0.2235, 0.2758, 0.3129]], "relaxed_in": "r²SCAN", "starting_structure": "a guess, made by putting other elements into another crystal's structure, and relaxing or resizing it with learned potentials"}, "ground_state": {"method": "r²SCAN", "program": "our DFT code", "energy_above_hull_meV_per_atom": 0, "magnetic_order": "none"}, "notes_on_the_results": {"notes": ["Charges from +4 to −4 were calculated, in a supercell of 74 atoms whose images lie 10.2 Å apart. There, at one mean-value k-point, away from Γ, VASP relaxed 62 defect structures with PBEsol, and then, with r²SCAN, the best at each charge that the defect held. A relaxation stops, often at its first step in the second functional, once it is predicted to gain under 4 meV more in the first or 8 meV in the second, and that gain is counted. One that runs out of steps may have up to 50 meV left. The size correction (after Kumagai and Oba) uses a static permittivity of 20 to 44 by axis. Of three sites it is on the one that is lowest at a charge of 0, by 0.60 and 0.88 eV in PBEsol. Its other charges were started only there, and on another site its levels may differ. Of the five sites that Bi has, only three were calculated.", "The defect's levels aren't settled, since at a charge of −4 a run didn't finish or didn't settle.", "The study goes on without counting those runs of the defect, so none of the numbers below is settled. As the Fermi level rises through the gap, the defect's charge goes from +4 to +3, then +1, then 0, then −2, then −4. (+4/+3) lies 0.29 eV above the valence-band top and 3.62 eV below the conduction-band bottom. (+3/+1) lies 0.78 eV above the valence-band top and 3.13 eV below the conduction-band bottom. It takes more than one electron at once, but there the charge +2 lies 0.00 eV higher, so near that a negative U isn't shown. (+1/0) lies 1.29 eV above the valence-band top and 2.62 eV below the conduction-band bottom. (0/−2) lies 1.76 eV above the valence-band top and 2.15 eV below the conduction-band bottom. It takes more than one electron at once (negative U), and there the charge −1 lies 0.23 eV higher. (−2/−4) lies 2.89 eV above the valence-band top and 1.02 eV below the conduction-band bottom. It takes more than one electron at once, but there the charge −3 lies 0.03 eV higher, so near that a negative U isn't shown.", "At a charge of 0, with four unpaired electrons and 77% of the atoms' spin on one Co, it has 5 O at 1.80 to 2.16 Å, where Bi had 3 O at 2.08 to 2.16 Å, and lies 0.4 Å off the site, and 4 O atoms have moved 0.7 to 0.8 Å off their sites. At a charge of +1, with five unpaired electrons and 65% of the atoms' spin on one Co, it has 4 O at 1.75 to 1.92 Å, where Bi had 3 O at 2.08 to 2.16 Å, and lies 0.6 Å off the site, and 2 O atoms have moved 2.3 to 2.5 Å towards the defect's site. At a charge of −2, with four unpaired electrons and 76% of the atoms' spin on one Co, it has 4 O at 1.71 to 2.06 Å, where Bi had 3 O at 2.08 to 2.16 Å, and one O atom has moved 1.7 Å towards the defect's site. At a charge of +3, with one unpaired electron and 74% of the atoms' spin on one Co, it has 6 O at 1.80 to 1.99 Å, where Bi had 3 O at 2.08 to 2.16 Å, and lies 0.4 Å off the site, and 2 O atoms have moved 1.3 to 1.5 Å towards the defect's site, and two O have formed a bond of 1.43 Å. At a charge of +4, with two unpaired electrons and 53% of the atoms' spin on one Co, it has 6 O at 1.73 to 2.00 Å, where Bi had 3 O at 2.08 to 2.16 Å, and lies 0.4 Å off the site, and 2 O atoms have moved 1.5 to 1.6 Å towards the defect's site, and two O have formed a bond of 1.42 Å.", "Formation energy, not settled: 1.36 eV with the Fermi level in mid-gap (−1.38 eV at the valence-band top and −4.59 eV at the conduction-band bottom), with chemical potentials, counted from the elements at 0 K, of −2.39 eV for Co and −2.31 eV for Bi, in equilibrium with solid Bi₁₄O₂₀(SeO₄) (structure by analogy), solid Co₂O₃ (structure by analogy) and solid Bi₂O₂(SeO₃) from the Materials Project. By these energies the crystal can't form from O₂ at 1000 K and 1 bar (−1.10 eV for O), so the growth that needs the least of that gas is taken, whether or not it is the best. Where the energy is below zero, the defect would form until it had moved the Fermi level.", "At a charge of −1 the defect can capture a hole from the valence-band top, which frees 1.99 eV. Its luminescence isn't settled, since its levels aren't, so these numbers are only for information. The atoms then rearrange, by 18.5 amu^½ Å in mass-weighted distance, and give 1.49 eV to phonons, so the emission peaks at 0.50 eV. Of that relaxation, 0.22 eV is the correction for the cell's size, mostly for the ions' polarisation beyond it. The motion and its forces are only those within the cell. An atom moves by 1.5 Å or more, so that distance is too long if a like site lies nearer. By the forces that set off that motion, the phonons' mean energy is 16 meV, and so the Huang–Rhys factor is 96. That makes the band 0.36 eV wide at half its height in the cold, and 0.66 eV at 300 K. The two states' parabolas cross 0.04 eV up, which is the classical barrier to capture without light. Any error in HSE06's gap passes into these energies. This capture is at the level (0/−1), 1.99 eV above the valence-band top and 1.92 eV below the conduction-band bottom. That isn't among the levels above, since the state at a charge of −1 misses being stable by 0.23 eV where it comes nearest. In that state, with five unpaired electrons and 65% of the atoms' spin on one Co, it has 4 O at 1.71 to 1.88 Å, where Bi had 3 O at 2.08 to 2.16 Å, and lies 0.4 Å off the site, and one O atom has moved 2.0 Å towards the defect's site.", "At a charge of −2 and −4 at least one starting structure didn't settle, or rearranged the whole cell, and is left out. Where Co has a partly filled d or f shell, its levels are less sure, since r²SCAN misplaces such a shell. That near the valence-band top, and at so high a charge, (+4/+3) may not lie in the gap at all, given the error of the correction for the cell's size.", "The remaining notes are on the crystal's structure and ground state.", "The ground state's band edges weren't searched for again with spin–orbit coupling, so its gap with that may be too wide.", "Without spin–orbit coupling, a wide gap in r²SCAN of an oxide of Bi is typically within about 10% of the measured edge of absorption."]}, "run_times": {"this_property": ["Our DFT code, r²SCAN single point, 2 runs (37 atoms): 15 s (25 k-points) and 37 s (80 k-points) on 16 vCPUs (AMD EPYC).", "Our DFT code, HSE06 single point with band energies (37 atoms, 15 k-points, bands at 6 k-points): 19 min on 16 vCPUs (Intel Xeon).", "Our DFT code, r²SCAN single point with band energies (37 atoms, 36 k-points, bands at 4 k-points): 30 s on 16 vCPUs (Intel Xeon).", "Our DFT code, r²SCAN DFPT Γ-point phonons, permittivity and Born charges with their ground state (37 atoms, 25 k-points, further k-points of its own for the field's response): 4.6 min on 16 vCPUs (AMD EPYC).", "Our DFT code, r²SCAN DFPT Γ-point phonons with their ground state (37 atoms, 80 k-points): 14 min on 16 vCPUs (AMD EPYC).", "pydefect, finite-size charge corrections, 64 runs: 2 to 5 s each on 4 vCPUs, summing to 2.5 min.", "Its runs, timed or not, include those on the perfect crystal, and any on an element, but not those behind its hull of competing phases."]}}